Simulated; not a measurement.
{"formula": "ZrIr2Zn", "space_group": "P4/mmm", "property": "relaxed structure and formation energy", "method": {"name": "r²SCAN", "program": "our DFT code", "known_error": "On alloys and other crystals with few anions or none in our tests, it missed measured formation enthalpies by 0.05 eV per atom and volumes by 1.5% on average. Its competing phases and elements may have used any of our builds. Put on one zero, their energies agreed within 0.13 meV per atom in nine of ten, but about one magnetic run in fifty ended in another state."}, "notes": ["A learned potential took the relaxation's first steps, and DFT finished it. No distortion of lower symmetry was looked for, except any that an order of spins or orbitals brings, so the crystal may be unstable against one.", "The values with spin–orbit coupling rest on a further run, with no atom moved. All the others leave it out. In our tests on six compounds, our DFT code and VASP differed by 0.01 eV per atom on average in the coupling's effect on the formation energy.", "The hull is built from a list of measured and predicted phases of these elements, in the same method. Most of those were relaxed by a learned potential and then loosely by DFT, which in a few left the potential's cell as it was.", "In our tests the cohesive energies of 22 transition metals missed by 0.4 eV per atom on average, and a compound carries its elements' errors in proportion.", "The states at the Fermi level are averaged over about 0.1 eV.", "The formation energy is relative to ω-Zr (lower in r²SCAN than its usual form), fcc Ir and hcp Zn."], "values": {"formation_energy_eV_per_atom": -0.735, "energy_above_hull_meV_per_atom": 0, "cohesive_energy_eV_per_atom": 6.09, "band_gap_eV": 0.0, "states_at_fermi_level_per_eV_per_atom": 0.21, "unenhanced_sommerfeld_coefficient_mJ_per_K2_per_mol_of_atoms": 0.5, "density_g_per_cm3": 14.49, "volume_Å3_per_atom": 15.5, "magnetic_order": "none", "formation_energy_with_spin_orbit_eV_per_atom": -0.716, "band_gap_with_spin_orbit_eV": 0.0, "states_at_fermi_level_with_spin_orbit_per_eV_per_atom": 0.21, "dimensions_of_bonding": 3, "is_polar": false, "nearest_neighbours_Å": {"Ir–Zn": 2.74, "Zr–Ir": 2.74}, "neighbours": {"Zr": "8 Ir at 2.74 Å and 4 Zn at 2.95 Å [cuboctahedron]", "Ir": "4 Zr at 2.74 Å, 4 Zn at 2.74 Å and 4 Ir at 2.95 Å [cuboctahedron]", "Zn": "8 Ir at 2.74 Å and 4 Zr at 2.95 Å [cuboctahedron]"}, "shortest_distances_of_other_pairs_Å": {"Zr–Zr": 3.55, "Zn–Zn": 3.55}, "lowest_mixture_of_other_formulas": [{"formula": "ZrIrZn", "space_group": "Cmcm", "share_of_atoms": 0.443, "formation_energy_eV_per_atom": -0.81, "structure_is_from": "Alexandria"}, {"formula": "ZrIr3", "space_group": "Pm-3m", "share_of_atoms": 0.409, "formation_energy_eV_per_atom": -0.802, "structure_is_from": "the Materials Project"}, {"formula": "Ir4Zn9", "space_group": "I4/mmm", "share_of_atoms": 0.148, "formation_energy_eV_per_atom": -0.305, "structure_is_from": "our own calculations"}], "energy_above_that_mixture_meV_per_atom": -3}, "structure": {"cell": {"a": 4.179, "c": 3.551}, "sites": [["Zr", "1a", 0, 0, 0], ["Ir", "2e", 0, 0.5, 0.5], ["Zn", "1c", 0.5, 0.5, 0]], "relaxed_in": "r²SCAN", "before_relaxation": {"source": "a calculated one from the Open Quantum Materials Database", "space_group": "P4/mmm", "cell": {"a": 4.211, "c": 3.583}, "sites": [["Zr", "1a", 0, 0, 0], ["Ir", "2e", 0, 0.5, 0.5], ["Zn", "1c", 0.5, 0.5, 0]]}}, "notes_on_the_results": {"notes": ["Another structure of this formula, one from the Materials Project in space group Fm-3m, lies 1 meV per atom above the crystal, which counts as a tie, and has nearly the same volume.", "No lower state came from starting with parallel spins.", "Its electrons could fill whole bands, but these overlap the next by at least 1.58 eV."]}, "run_times": {"relaxation_and_ground_state": ["The learned potential PET-MAD, first guess at the structure, which DFT may not use (4 atoms): 10 s on 4 vCPUs (AMD EPYC).", "Our DFT code, r²SCAN single point, 4 runs (4 atoms): from 4 s (490 k-points, light settings) to 6 s (490 k-points, spin-polarised, light settings) on 4 vCPUs (AMD EPYC), summing to 21 s.", "Our DFT code, r²SCAN relaxation (4 atoms, 588 k-points, 4 steps): 8 s on 4 vCPUs (AMD EPYC).", "Our DFT code, r²SCAN relaxation (4 atoms, 3,146 k-points, 5 steps): 11 s on 16 vCPUs (AMD EPYC).", "Our DFT code, r²SCAN single point with band energies (4 atoms, 686 k-points, bands at 312 k-points): 8 s on 4 vCPUs (AMD EPYC).", "Our DFT code, r²SCAN single point with density of states (4 atoms, 2,304 k-points): 12 s on 4 vCPUs (AMD EPYC).", "Our DFT code, r²SCAN+SOC single point with density of states (4 atoms, 2,304 k-points): 12 s on 16 vCPUs (AMD EPYC).", "Together these used 10 vCPU-minutes."]}}